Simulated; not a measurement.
{"formula": "ScRuGa2", "space_group": "P2_1/m", "property": "Bader charges", "method": {"name": "r²SCAN, with Bader's analysis of the density", "program": "our DFT code", "known_error": "In our tests on over 100 crystals, our DFT code's and VASP's mean charges of an element differed by 0.01 e in the median, and by about 0.3 e at most, in perchlorates, where our DFT code's match a calculation with all the electrons."}, "notes": ["A Bader charge is not an oxidation state: in a salt it's usually smaller, and in an alloy it also counts how the atoms share the space.", "Our own script averages the atoms' charges, and gives any maximum of the density on a bond between two like atoms of a non-metal or metalloid to those atoms.", "Electrons between the atoms, as in an electride, count as an atom's unless the density has a maximum there."], "values": {"mean_charges_e": {"Sc": 1.56, "Ru": -1.15, "Ga": -0.2}, "mean_basin_volumes_Å3": {"Sc": 11.2, "Ru": 20.9, "Ga": 16.7}}, "structure": {"cell": {"a": 4.375, "b": 6.071, "c": 5.165, "beta": 107.34}, "sites": [["Sc", "2e", 0.0541, 0.25, 0.1491], ["Ru", "2e", 0.8761, 0.25, 0.6028], ["Ga", "4f", 0.4149, 0.0451, 0.7318]], "relaxed_in": "r²SCAN", "starting_structure": "a calculated one from the Alexandria database"}, "ground_state": {"method": "r²SCAN", "program": "our DFT code", "energy_above_hull_meV_per_atom": 24, "magnetic_order": "none"}, "run_times": {"this_property": ["Our DFT code, r²SCAN single point with Bader charges (8 atoms, 700 k-points): 16 s on 16 vCPUs (AMD EPYC)."]}}